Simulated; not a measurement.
{"formula": "ThGa2", "space_group": "I4_1/amd", "property": "relaxed structure and formation energy", "method": {"name": "r²SCAN", "program": "our DFT code", "known_error": "On alloys and other crystals with few anions or none in our tests, it missed measured formation enthalpies by 0.05 eV per atom and volumes by 1.5% on average. Its competing phases and elements may have used one too. Put on one zero, their energies agreed within 0.13 meV per atom in nine of ten, but about one magnetic run in fifty ended in another state."}, "notes": ["A learned potential took the relaxation's first steps, and DFT finished it. No distortion of lower symmetry was looked for, except any that an order of spins or orbitals brings, so the crystal may be unstable against one.", "The values with spin–orbit coupling rest on a further run, with no atom moved. All the others leave it out. In our tests on ThN and ThTe, the coupling raised the formation energy by 0.01 eV per atom in our DFT code, but by 0.06 and 0.03 in VASP.", "The hull is built from a list of measured and predicted phases of these elements, in the same method. Most of those were relaxed by a learned potential and then loosely by DFT, which in a few left the potential's cell as it was.", "In our tests the cohesive energies of Th to Cm missed by up to 1 eV per atom.", "The states at the Fermi level are averaged over about 0.1 eV.", "The formation energy is relative to fcc Th and α-Ga.", "Thorium has no stable isotope, so this crystal is radioactive."], "values": {"formation_energy_eV_per_atom": -0.741, "energy_above_hull_meV_per_atom": 0, "cohesive_energy_eV_per_atom": 4.61, "band_gap_eV": 0.0, "states_at_fermi_level_per_eV_per_atom": 0.13, "unenhanced_sommerfeld_coefficient_mJ_per_K2_per_mol_of_atoms": 0.31, "density_g_per_cm3": 9.27, "volume_Å3_per_atom": 22.17, "magnetic_order": "none", "formation_energy_with_spin_orbit_eV_per_atom": -0.747, "band_gap_with_spin_orbit_eV": 0.0, "states_at_fermi_level_with_spin_orbit_per_eV_per_atom": 0.11, "dimensions_of_bonding": 3, "is_polar": false, "nearest_neighbours_Å": {"Ga–Ga": 2.44, "Th–Ga": 3.24}, "neighbours": {"Th": "12 Ga (4 at 3.24 and 8 at 3.25 Å)", "Ga": "3 Ga (1 at 2.44 and 2 at 2.46 Å) and 6 Th (2 at 3.24 and 4 at 3.25 Å)"}, "lowest_mixture_of_other_formulas": [{"formula": "Th3Ga5", "space_group": "Cmcm", "share_of_atoms": 0.667, "formation_energy_eV_per_atom": -0.677, "structure_is_by_analogy": true}, {"formula": "ThGa3", "space_group": "P6_3/mmc", "share_of_atoms": 0.333, "formation_energy_eV_per_atom": -0.562, "structure_is_from": "the Materials Project"}], "energy_above_that_mixture_meV_per_atom": -102}, "measured": ["Measured at an unlisted temperature: a = 4.247 Å and c = 14.701 Å (Palenzona et al., Journal of the Less-Common Metals 104, 15, 1984; COD 1522653). The relaxed volume is 0.3% larger. In the measured cell, the relaxed fractional coordinates put every atom within 0.01 Å of its measured place.", "Measured: band gap 0 eV (Cc type, tetragonal, a metal, no gap).", "Measured: formation enthalpy -165.3 kJ/mol (298.15 K, high-temperature gallium solution calorimetry).", "Measured: formation enthalpy -0.5711 eV/atom (298.15 K, high-temperature gallium solution calorimetry).", "Measured: volume 21.95 Å³/atom (diffraction).", "Measured: volume 22.10 Å³/atom (diffraction)."], "structure": {"origin_choice": 2, "cell": {"a": 4.263, "c": 14.639}, "sites": [["Th", "4a", 0, 0.75, 0.125], ["Ga", "8e", 0, 0.25, 0.2917]], "relaxed_in": "r²SCAN", "before_relaxation": {"source": "a measured one from the Crystallography Open Database", "space_group": "I4_1/amd", "origin_choice": 2, "cell": {"a": 4.247, "c": 14.701}, "sites": [["Th", "4a", 0, 0.75, 0.125], ["Ga", "8e", 0, 0.25, 0.2916]]}}, "notes_on_the_results": {"notes": ["Another structure of this formula, a measured one (COD 1523446) in space group P6/mmm, lies 6 meV per atom above the crystal.", "The relaxed crystal is itself among the listed phases, one from the Materials Project, and the Materials Project or the COD lists a sample in its space group.", "No lower state came from starting with parallel spins.", "It has no gap, as the valence and conduction bands overlap, by at least 0.29 eV.", "With spin–orbit coupling it has no gap, as the valence and conduction bands overlap by at least 0.16 eV. Without it there is none, as they overlap by at least 0.29 eV. The two overlaps come from different k-points, so a change in them needn't all be the coupling's."]}, "run_times": {"relaxation_and_ground_state": ["Our DFT code, r²SCAN single point, 5 runs (6 atoms): from 7 s (243 k-points, light settings) to 12 s (800 k-points) on 4 vCPUs (AMD EPYC), summing to 46 s.", "Our DFT code, r²SCAN relaxation (6 atoms, 400 k-points, 5 steps): 14 s on 4 vCPUs (AMD EPYC).", "Our DFT code, r²SCAN single point with band energies, 3 runs (6 atoms, 400 k-points): from 10 s (bands at 61 k-points) to 16 s (bands at 172 k-points) on 4 vCPUs (AMD EPYC), summing to 37 s.", "Our DFT code, r²SCAN single point with band energies (6 atoms, 400 k-points, bands at 547 k-points): 10 s on 16 vCPUs (AMD EPYC).", "Our DFT code, r²SCAN single point with density of states (6 atoms, 147 k-points, 1,176-point k-mesh for the density of states): 9 s on 4 vCPUs (AMD EPYC).", "Our DFT code, r²SCAN+SOC single point with density of states (6 atoms, 147 k-points, 1,176-point k-mesh for the density of states): 11 s on 16 vCPUs (AMD EPYC).", "Our DFT code, r²SCAN+SOC single point with band energies (6 atoms, 147 k-points, bands at 12 k-points): 11 s on 4 vCPUs (AMD EPYC).", "Together these used 13 vCPU-minutes."]}}